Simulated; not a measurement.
{"formula": "K4Ti3S14", "space_group": "C2/c", "property": "surface energy and band edges", "of": {"face": "(2 0 -1)", "termination": "half a plane of K2S4, with S at 0.21 Å, Ti at 0.75 Å, S at 0.98 Å, S at 1.53 Å, S at 1.86 Å, K at 1.98 Å, S at 2.08 Å, Ti at 2.37 Å, S at 2.67 Å, K at 2.77 Å, S at 2.89 Å, S at 3.22 Å, S at 3.77 Å, Ti at 4.00 Å, S at 4.53 Å, K2S4 at 4.77 Å and S at 5.01 Å beneath it as cut"}, "method": {"name": "r²SCAN on a slab, with HSE06 for the band edges that are marked so", "program": "dft", "known_error": "In our tests on ten faces, ionisation energies were on average 0.4 eV off in HSE06 and 0.8 in r²SCAN, and up to 1.1 and 1.7 too low (MgO), and seven faces' affinities 0.3 and 0.4 eV off on average, and up to 0.9 and 1.2; the surface energy is untested."}, "notes": ["The cut leaves half of one plane on each side, and a face that ends in a whole plane can have very different values.", "The cut breaks 15.0 K–S (3.20 to 3.56 Å) and 1.9 Ti–S (2.48 Å) bonds per nm², for the two new faces together.", "The slab is bare and stoichiometric. A learned potential (PET-OMat) chose its cut and starting positions, from which r²SCAN relaxed it, with its middle held. A reconstruction may have been missed.", "The remaining notes are on the crystal's structure and ground state.", "The gap in r²SCAN is typically 20 to 30% too narrow, by our tests."], "structure": {"cell": {"a": 21.122, "b": 8, "c": 13.053, "beta": 112.45}, "sites": [["K", "8f", 0.0718, 0.2404, 0.1476], ["K", "8f", 0.2007, 0.3212, 0.6103], ["Ti", "4e", 0, 0.7363, 0.25], ["Ti", "8f", 0.1676, 0.2539, 0.9153], ["S", "8f", 0.0385, 0.3479, 0.6016], ["S", "8f", 0.0696, 0.0852, 0.9196], ["S", "8f", 0.0863, 0.4883, 0.8689], ["S", "8f", 0.0954, 0.1616, 0.706], ["S", "8f", 0.1474, 0.0503, 0.399], ["S", "8f", 0.1733, 0.481, 0.3343], ["S", "8f", 0.2208, 0.2903, 0.1031]], "relaxed_in": "r²SCAN", "starting_structure": "a calculated one from the Materials Project", "slab": {"atoms": 126, "thickness_A": 28.8, "surface_cell": {"a": 8.0, "b": 13.88, "gamma": 73.2}}}, "values": {"surface_energy_J_per_m2": 0.26, "ionisation_energy_eV": 4.97, "electron_affinity_eV": 3.52, "ionisation_energy_hse06_eV": 5.37, "electron_affinity_hse06_eV": 3.13, "gap_at_face_eV": 1.45, "tensile_surface_stress_averaged_over_directions_N_per_m": 0.3, "outer_atoms_move_out_from_slab_middle_A": {"S": {"least": -0.16, "greatest": -0.02}, "K": -0.44}}, "ground_state": {"method": "r²SCAN", "program": "dft", "energy_above_hull_meV_per_atom": 0, "magnetic_order": "none"}, "run_times": {"this_property": ["The learned potential PET-OMat, first guess at the structure, which DFT may not use (42 atoms): 10 s on 4 vCPUs (Intel Xeon).", "The learned potential PET-OMat, screening and relaxations of candidate slabs, 4 runs: from 93 s (at most 128 atoms, 1 face) to 12 min (at most 128 atoms, 14 faces) on 16 vCPUs (AMD EPYC), summing to 20 min.", "r²SCAN relaxation in a fixed cell, 8 runs (cell with vacuum): from 42 s to 2.8 min (both of those: 84 atoms, 4 k-points, 6 steps) on 16 vCPUs, summing to 14 min.", "r²SCAN single point, 15 runs: from 10 s (42 atoms, 12 k-points) to 64 s (126 atoms, 4 k-points, cell with vacuum) on 16 vCPUs, summing to 8.9 min.", "r²SCAN single point with band energies, 6 runs: from 8 s (42 atoms, 9 k-points, bands at 1 k-point) to 2.7 min (126 atoms, 6 k-points, bands at 17 k-points, cell with vacuum) on 16 vCPUs (AMD EPYC), summing to 9.8 min.", "HSE06 single point with band energies (42 atoms, 9 k-points, bands at 1 k-point): 22 s on 32 vCPUs (AMD EPYC).", "HSE06 single point, 4 runs (84 atoms, 2 k-points, cell with vacuum): 2.2 to 4.1 min each on 16 vCPUs, summing to 14 min.", "Together these used 18 vCPU-hours.", "These runs were for 4 cuts of its faces together."]}}